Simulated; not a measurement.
{"formula": "LaRu2As2", "space_group": "I4/mmm", "property": "dilute substitutional solute", "of": {"solute": "Ba"}, "method": {"name": "r²SCAN supercell, relaxed in a fixed cell and corrected for its strain", "program": "dft", "known_error": "In pure non-magnetic metals, plain r²SCAN missed 22 measured heats of solution by 0.13 eV on average and up to 0.5, 32 changes of volume by 0.6 Å³ and up to 3.8, with transition metals' the worst, and 18 bindings with a vacancy by 0.07 eV and up to 0.2, and all three heats at saturation were 0.3 to 0.7 eV too high; no compound was checked."}, "notes": ["One atom of Ba took the place of one of La or As or Ru in a supercell of 50 atoms that repeats every 9.3 Å, and the atoms were relaxed in the fixed cell. Each of three unlike sites was calculated."], "values": {"replaces": "La", "heat_of_solution_from_its_element_eV": -2.18, "chemical_potential_of_the_replaced_atom_for_that_heat_from_its_element_eV": -3.0, "heat_of_solution_at_saturation_eV": 0.53, "change_of_volume_Å3_per_solute_atom": 6.5}, "structure": {"cell": {"a": 4.175, "c": 10.941}, "sites": [["La", "2a", 0, 0, 0], ["Ru", "4d", 0, 0.5, 0.25], ["As", "4e", 0, 0, 0.362]], "relaxed_in": "r²SCAN", "starting_structure": "a calculated one from the Materials Project"}, "ground_state": {"method": "r²SCAN", "program": "dft", "energy_above_hull_meV_per_atom": 8, "magnetic_order": "none"}, "notes_on_the_results": {"notes": ["Its heat of solution on La is −2.18 eV, counted from bcc Ba (space group Im-3m), so dissolving it gives off heat. That is for the growth of the host that favours the solute most, with a chemical potential, counted from the element at 0 K, of −3.00 eV for La, in equilibrium with elemental Ru, solid LaAs from the Materials Project and solid RuAs₂ from the Materials Project. The heat would be 3.51 eV on As and 4.15 eV on Ru, in the growth that favours each. At saturation the heat on La is 0.53 eV, with chemical potentials, counted from the elements at 0 K, of −2.71 eV for Ba and −3.00 eV for La, in equilibrium with elemental Ru, solid LaAs from the Materials Project, solid RuAs₂ from the Materials Project and solid BaRu₂As₂ from the Materials Project. The higher the heat at saturation, the less dissolves.", "With the Ba on La, relaxing moves the nearest atoms: 10 As by 0.03 Å outwards; 8 Ru by 0.07 Å outwards on average. The Ba stays on the site, and as nearest neighbours has 10 As at 3.34 to 4.00 Å and 8 Ru at 3.51 Å. By the cell's stress and the host's bulk modulus, each atom of Ba would swell the crystal by 6.5 Å³, or 34% of a mean atom's volume. For the fixed cell's strain, 0.01 eV has been taken off its energy there. This state has no moments, and no run started with one on the solute.", "On As the Ba would change the volume by +13.7 Å³, and has 4 Ru at 2.79 Å and 1 As at 3.02 Å. On Ru it would change the volume by +18.0 Å³, and has 4 As at 2.87 Å and 4 Ru at 3.00 to 3.02 Å.", "No site between the atoms was calculated. Each cell was relaxed again after the Ba had been pushed 0.3 Å off its place, so that no symmetry could hold it. That gained no more than 0.02 eV. A lower form may still have been missed. Zero-point motion and the entropy of vibrations are left out."]}, "run_times": {"this_property": ["Choice of a supercell: 3 s on 16 vCPUs (AMD EPYC).", "r²SCAN single point, 10 runs: from 28 s (5 atoms, 1,680 k-points) to 12 min (50 atoms, 168 k-points) on 16 vCPUs (Intel Xeon), summing to 35 min.", "r²SCAN relaxation in a fixed cell, 9 runs (50 atoms, 18 k-points): from 46 s (5 steps) to 2.2 min (7 steps) on 16 vCPUs, summing to 13 min.", "Together these used 13 vCPU-hours.", "Its runs, timed or not, include those on the perfect crystal, but not any shared ones behind its elements' energies and its competing phases."]}}